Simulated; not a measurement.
{"material": "amorphous Al₅₁Ge₂₈Zr₂₁ oxide", "family": "optical oxide films and glasses", "design": {"base": "Al", "second": "Zr", "second_percent": 21, "third": "Ge", "third_percent": 28, "fourth": null, "fourth_percent": 0}, "nominal_atomic_percent": {"Al": 18.58, "Ge": 10.2, "O": 63.57, "Zr": 7.65}, "method": "One cell of this glass, which learned potentials quenched from the melt and DFT then relaxed. One cell's values scatter about the glass's. Springs kept the hot anions from pairing. So fast a quench leaves more disorder than a real glass has, and the composition may really crystallise or unmix. VASP then calculated the cells in r²SCAN+rVV10 at one k-point, without spin. A cell counts as relaxed if no force is over 0.15 eV/Å. A learned potential proposes how the ions follow a strain or a field, and directions in which it slides are pinned. That can leave one cell's modulus a fifth too high. The moduli are Voigt's averages, an upper bound. Neighbours are counted within 1.32 times the cation's usual distance to its three nearest anions, and their means are over the cations. The mean bond length averages each kind of bond's median. The formation energy is from the elements' crystals and molecules, whose runs had their own cutoff and k-meshes, with no correction. The electrons' responses are plain r²SCAN's. The spectrum is of independent electrons on a finer mesh, with the empty bands raised by HSE06's shift. Tauc's line is fitted where α is 30,000 to 200,000 per cm, and no gap is given where it ends well below the cells' lowest transitions. The index is at 633 nm, from ε∞ in a finite field, with that spectrum's dispersion.", "check_against_measurements": {"summary": "Against measurements on dense films and bulk glasses of oxides and oxynitrides, this method's mean error, and its root-mean-square error in a change, were: density 1% low and 5% (45 cases); Young's modulus 18% low and 21% (29 cases); index 1% high and 3% (34 cases); dielectric constant κ 3% low and 37% (76 cases); Tauc gap 13% low and 23% (31 cases, and 1 with no value). Over amorphous materials of all sorts, they were 1% high and 2% for 50 bond lengths, and 1% high and 13% for 53 coordination numbers. No formation energy or thermal conductivity was compared.", "properties": {"density": {"bar": "met", "least_change_taken_as_resolved": "12%"}, "Young's modulus": {"bar": "missed, with an error in a change of 21% (23% among films), against a bar of 11% and 64% for predicting no change", "least_change_taken_as_resolved": "26%"}, "refractive index": {"bar": "missed, with an error in a change of 4.1% among films, against a bar of 3.5% and 19% for predicting no change", "least_change_taken_as_resolved": "7%"}, "dielectric constant κ": {"bar": "missed, with an error in a change of 37% (45% among films), against a bar of 15% and 90% for predicting no change", "least_change_taken_as_resolved": "57%"}, "Tauc gap": {"bar": "missed, with an error in a change of 23%, against a bar of 9% and 39% for predicting no change", "least_change_taken_as_resolved": "26%"}, "mean bond length": {"bar": "missed, with an error in a change of 2.7% among films, against a bar of 2% and 22% for predicting no change", "least_change_taken_as_resolved": "4%"}, "mean coordination number": {"bar": "missed, with an error in a change of 13% (15% among films), against a bar of 10% and 69% for predicting no change", "least_change_taken_as_resolved": "17%"}}}, "atoms_in_the_cell": {"Al": 18, "Ge": 10, "O": 61, "Zr": 7}, "density_g_per_cm3": 4.178, "youngs_modulus_gpa": 138.816, "mean_coordination": 4.914, "mean_bond_length_angstrom": 1.885, "formation_energy_ev_per_atom": -2.837, "static_dielectric_constant": 11.238, "refractive_index": 1.833, "tauc_gap_ev": 5.083, "bulk_modulus_gpa": 118.446, "shear_modulus_gpa": 53.199, "electronic_dielectric_constant": 3.284, "hse06_gap_between_levels_at_gamma_ev": 5.077, "failures": [], "structure_from_the_learned_potential": {"cubic_cell_side_angstrom": 10.398, "positions_angstrom": {"Al": [[5.975, 8.388, 8.845], [6.591, 2.07, 5.417], [0.745, 3.153, 1.203], [4.003, 7.615, 6.366], [1.5, 4.804, 7.559], [3.071, 7.378, 9.656], [8.076, 2.304, 0.9], [3.967, 2.734, 6.603], [8.542, 5.089, 1.071], [6.186, 3.712, 2.957], [4.749, 2.901, 0.37], [9.602, 8.87, 5.839], [9.1, 6.911, 3.557], [4.287, 10.346, 0.138], [6.863, 4.33, 7.08], [1.133, 1.312, 5.993], [1.4, 8.854, 4.228], [3.926, 2.408, 3.394]], "Ge": [[0.852, 6.04, 10.374], [5.81, 5.612, 9.85], [1.587, 8.816, 7.271], [1.873, 0.879, 2.532], [6.534, 10.108, 2.198], [3.14, 6.975, 2.361], [2.866, 5.032, 5.009], [8.537, 8.014, 0.46], [5.874, 6.806, 3.651], [1.131, 9.417, 10.372]], "O": [[8.1, 5.281, 6.264], [1.446, 10.089, 8.662], [10.085, 4.668, 7.677], [9.014, 6.808, 1.789], [0.299, 2.313, 4.803], [7.689, 7.959, 9.203], [7.469, 7.491, 3.976], [6.153, 9.907, 3.855], [5.485, 8.39, 7.169], [8.646, 10.098, 4.911], [6.363, 2.292, 0.035], [0.101, 7.812, 7.23], [0.657, 0.009, 3.498], [0.644, 9.972, 6.081], [2.731, 3.562, 7.632], [3.403, 3.351, 4.888], [9.519, 5.258, 3.924], [8.45, 1.252, 9.621], [3.136, 9.045, 0.051], [4.909, 7.137, 9.577], [9.488, 6.37, 9.828], [6.972, 5.883, 0.67], [6.55, 0.638, 6.478], [9.809, 2.214, 1.87], [4.876, 7.2, 2.246], [4.635, 1.928, 8.111], [5.651, 3.384, 6.27], [0.462, 1.959, 7.473], [7.139, 8.75, 1.28], [1.462, 0.455, 0.896], [2.045, 2.642, 2.309], [7.668, 3.754, 2.067], [2.679, 6.357, 0.79], [7.731, 2.898, 7.678], [2.484, 8.449, 5.638], [2.198, 8.358, 2.766], [1.004, 2.801, 9.861], [8.774, 3.758, 10.3], [4.639, 4.377, 9.841], [2.8, 1.277, 6.534], [3.591, 1.597, 10.332], [6.772, 5.556, 8.332], [5.049, 0.286, 1.609], [8.181, 2.625, 4.854], [10.251, 7.952, 4.424], [4.655, 3.377, 2.051], [2.701, 5.657, 3.425], [3.686, 5.86, 6.287], [1.907, 5.668, 9.002], [5.686, 2.268, 3.932], [5.905, 5.121, 3.918], [3.235, 0.789, 3.581], [9.795, 9.251, 0.473], [5.624, 10.01, 9.386], [7.762, 0.973, 2.175], [5.072, 7.721, 4.913], [1.208, 7.741, 9.872], [1.263, 4.934, 5.773], [8.17, 8.112, 6.565], [0.328, 4.893, 1.207], [3.006, 7.95, 7.929]], "Zr": [[9.253, 1.235, 3.677], [2.38, 1.799, 8.648], [9.509, 2.718, 8.766], [8.765, 6.573, 7.839], [6.667, 9.124, 5.545], [6.514, 1.348, 8.582], [9.659, 4.126, 5.419]]}}, "structure_relaxed_by_dft": {"cubic_cell_side_angstrom": 10.395, "positions_angstrom": {"Al": [[5.971, 8.392, 8.844], [6.59, 2.069, 5.408], [0.756, 3.147, 1.211], [4.004, 7.621, 6.365], [1.495, 4.798, 7.564], [3.069, 7.366, 9.648], [8.067, 2.305, 0.896], [3.965, 2.728, 6.602], [8.562, 5.083, 1.082], [6.181, 3.709, 2.96], [4.741, 2.901, 0.365], [9.59, 8.866, 5.838], [9.107, 6.905, 3.557], [4.282, 10.34, 0.141], [6.858, 4.337, 7.074], [1.134, 1.305, 5.986], [1.4, 8.85, 4.226], [3.911, 2.418, 3.385]], "Ge": [[0.853, 6.039, 10.378], [5.816, 5.618, 9.86], [1.581, 8.811, 7.27], [1.886, 0.866, 2.536], [6.528, 10.098, 2.19], [3.144, 6.984, 2.359], [2.875, 5.039, 5.017], [8.535, 7.991, 0.451], [5.881, 6.808, 3.642], [1.136, 9.41, 10.375]], "O": [[8.104, 5.278, 6.264], [1.445, 10.094, 8.66], [10.082, 4.653, 7.679], [9.034, 6.809, 1.794], [0.305, 2.305, 4.797], [7.685, 7.966, 9.185], [7.481, 7.487, 3.97], [6.143, 9.899, 3.85], [5.475, 8.397, 7.169], [8.634, 10.09, 4.903], [6.357, 2.299, 0.032], [0.092, 7.8, 7.225], [0.66, 0.01, 3.509], [0.629, 9.97, 6.089], [2.721, 3.557, 7.621], [3.403, 3.351, 4.89], [9.519, 5.249, 3.915], [8.439, 1.249, 9.606], [3.132, 9.04, 0.05], [4.909, 7.143, 9.582], [9.48, 6.369, 9.825], [6.999, 5.9, 0.67], [6.544, 0.648, 6.48], [9.81, 2.214, 1.869], [4.883, 7.208, 2.232], [4.615, 1.932, 8.127], [5.649, 3.373, 6.276], [0.463, 1.965, 7.461], [7.139, 8.741, 1.272], [1.453, 0.459, 0.902], [2.059, 2.639, 2.321], [7.664, 3.754, 2.071], [2.674, 6.351, 0.793], [7.727, 2.91, 7.681], [2.483, 8.447, 5.631], [2.189, 8.367, 2.755], [1.011, 2.81, 9.862], [8.763, 3.756, 10.298], [4.636, 4.385, 9.847], [2.802, 1.268, 6.529], [3.584, 1.594, 10.342], [6.764, 5.561, 8.328], [5.044, 0.292, 1.608], [8.181, 2.62, 4.854], [10.25, 7.949, 4.425], [4.656, 3.38, 2.047], [2.702, 5.664, 3.428], [3.702, 5.862, 6.296], [1.911, 5.663, 9.001], [5.676, 2.27, 3.933], [5.901, 5.119, 3.923], [3.253, 0.779, 3.584], [9.791, 9.242, 0.467], [5.619, 10.014, 9.384], [7.758, 0.972, 2.167], [5.071, 7.717, 4.908], [1.207, 7.737, 9.858], [1.265, 4.94, 5.778], [8.157, 8.111, 6.56], [0.313, 4.883, 1.208], [3.005, 7.944, 7.926]], "Zr": [[9.248, 1.231, 3.668], [2.385, 1.789, 8.646], [9.518, 2.725, 8.764], [8.755, 6.579, 7.833], [6.656, 9.129, 5.545], [6.521, 1.353, 8.577], [9.668, 4.121, 5.419]]}}, "run_times": ["melt and quench on the learned potential PET-MAD-S 1.6 (with VASP's single points, to correct its pressure), 6 runs (96 to 99 atoms): 5,191 to 9,229 s each on 4 vCPUs (AMD EPYC).", "r²SCAN+rVV10 relaxation in VASP, 6 runs (96 to 99 atoms): 444 to 2,348 s each on 16 vCPUs (AMD EPYC).", "r²SCAN response to a field in VASP, 4 runs (96 to 99 atoms): 1,039 to 2,196 s each on 16 vCPUs (AMD EPYC, Intel Xeon).", "r²SCAN+rVV10 force constants in VASP, 4 runs (96 to 99 atoms): 866 to 1,300 s each on 16 vCPUs (AMD EPYC).", "r²SCAN+rVV10 elastic constants in VASP, 6 runs (96 to 99 atoms): 1,178 to 1,959 s each on 16 vCPUs (AMD EPYC, Intel Xeon).", "HSE06 levels in VASP, 4 runs (96 to 99 atoms): 134 to 249 s each on 16 vCPUs (AMD EPYC, Intel Xeon).", "r²SCAN optical spectrum in VASP, 4 runs (96 to 99 atoms): 664 to 1,166 s each on 16 vCPUs (AMD EPYC, Intel Xeon)."]}